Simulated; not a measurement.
{"formula": "C20H20MnN6O10", "space_group": "P-1", "property": "relaxed structure and formation energy", "method": {"name": "r²SCAN+rVV10", "program": "dft", "known_error": "On molecular and organic crystals with hydrogen in our tests, none with a Hubbard U, it put 14 formation energies 0.1 eV per atom below their measured enthalpies, and made volumes 5% too small, on average. Its competing phases and elements may have used any of our builds. Put on one zero, their energies agreed within 0.13 meV per atom in nine of ten, but about one magnetic run in fifty ended in another state."}, "notes": ["The hull is built from a list of measured and predicted phases of these elements, in the same method. Most of those were relaxed by a learned potential and then loosely by DFT, which in a few left the potential's cell as it was.", "In our tests the cohesive energies of 22 transition metals missed by 0.4 eV per atom on average, and a compound carries its elements' errors in proportion.", "The formation energy leaves out zero-point energy, which matters with so much hydrogen, and in our tests those of compounds rich in N–H bonds lay 0.06 to 0.19 eV per atom below their measured enthalpies.", "The cohesive energy is relative to free atoms, and not to free molecules.", "An organic compound can lie far above the hull and still keep, since its bonds change only over high barriers.", "The groups are judged by their atoms' distances, and leave out bonds to metals.", "A label such as C1 counts that element's sites, in the structure's order.", "The formation energy is relative to antiferromagnetic δ-Mn (lower in r²SCAN+rVV10 than its usual form), graphite, O₂ molecules, N₂ molecules and H₂ molecules.", "Our list of phases has no other structure of this formula, so none was compared.", "Without a U, the gap in r²SCAN+rVV10 of a compound with moments on an open d shell can be several times too narrow.", "r²SCAN+rVV10 can choose the wrong magnetic order, or give one to a crystal that really has none."], "caution": "Some of these results are doubtful; see the notes after them.", "values": {"formation_energy_eV_per_atom": -0.339, "energy_above_hull_meV_per_atom": 298, "cohesive_energy_eV_per_atom": 4.93, "band_gap_eV": 0.28, "gap_is_direct": true, "least_direct_gap_eV": 0.28, "density_g_per_cm3": 1.73, "volume_Å3_per_atom": 9.39, "magnetic_order": "ferromagnetic", "kind_of_order_is_decided_in_this_method": false, "net_moment_μB_per_formula_unit": 5.0, "covalent_groups_of_non_metals_per_formula_unit": {"C3H4N2": 2, "C7H4NO4": 2, "H2O": 2}, "dimensions_of_bonding": 0, "is_polar": false, "nearest_neighbours_Å": {"O–H": 0.98, "N–H": 1.02, "C–H": 1.07, "O–N": 1.23, "C–O": 1.26, "C–N": 1.33, "C–C": 1.36, "Mn–N": 2.16}, "neighbours": {"Mn": "2 N at 2.16 Å and 4 O at 2.21 Å [MnN₂O₄ octahedron, angles 86 to 94°]", "C1": "1 H at 1.08 Å and 2 N at 1.33 and 1.34 Å (N–C–N 110°)", "C2": "2 O at 1.26 and 1.27 Å (124° apart) and 1 C at 1.50 Å", "C3, C7, C8 and C10": "1 H at 1.08 Å and 2 C at 1.38 to 1.40 Å (C–C–C 118 to 121°)", "C4 and C5": "1 H at 1.07 to 1.08 Å, 1 C at 1.36 Å and 1 N at 1.37 to 1.38 Å (C–C–N 106 to 109°)", "C6": "3 C (1 at 1.39, 1 at 1.40 and 1 at 1.50 Å)", "C9": "2 C at 1.39 Å and 1 N at 1.46 Å", "O1": "1 C at 1.26 Å", "O2 and O5": "1 N at 1.23 Å", "O3": "1 C at 1.27 Å and 1 Mn at 2.21 Å (C–O–Mn 122°)", "O4": "2 H at 0.98 and 0.99 Å (107° apart) and 1 Mn at 2.21 Å", "N1": "1 H at 1.02 Å and 2 C at 1.34 and 1.37 Å (C–N–C 108°)", "N2": "2 C at 1.33 and 1.38 Å (106° apart) and 1 Mn at 2.16 Å", "N3": "2 O at 1.23 Å (124° apart) and 1 C at 1.46 Å", "H1": "1 N at 1.02 Å, facing 1 O at 2.01 Å (N–H···O 153°)", "H2, H3, H4, H6, H7, H8 and H10": "1 C at 1.07 to 1.08 Å", "H5": "1 O at 0.99 Å, facing 1 O at 1.66 Å (O–H···O 164°)", "H9": "1 O at 0.98 Å, facing 1 O at 1.76 Å (O–H···O 166°)"}, "lowest_mixture_of_other_formulas": [{"formula": "NH4CH2O2N", "space_group": "Ibam", "share_of_atoms": 0.507, "formation_energy_eV_per_atom": -0.731, "structure_is_from": "the Materials Project"}, {"formula": "C", "share_of_atoms": 0.283}, {"formula": "NH4HCO3", "space_group": "Pccn", "share_of_atoms": 0.132, "formation_energy_eV_per_atom": -0.965, "structure_is_from": "the Materials Project"}, {"formula": "MnCO3", "space_group": "R-3c", "share_of_atoms": 0.044, "formation_energy_eV_per_atom": -1.782, "structure_is_from": "the Materials Project"}, {"formula": "MnO(OH)", "space_group": "P2_1/c", "share_of_atoms": 0.035, "formation_energy_eV_per_atom": -1.754, "structure_is_from": "the Materials Project"}], "energy_above_that_mixture_meV_per_atom": 298}, "structure": {"cell": {"a": 5.624, "b": 7.702, "c": 12.512, "alpha": 81.35, "beta": 91.63, "gamma": 88.82}, "sites": [["Mn", "1a", 0, 0, 0], ["C", "2i", 0.0593, 0.613, 0.1294], ["C", "2i", 0.1767, 1.004, 0.235], ["C", "2i", 0.2149, 0.8918, 0.4312], ["C", "2i", 0.2892, 0.5076, 0.8832], ["C", "2i", 0.2987, 0.3403, 0.9381], ["C", "2i", 0.3112, 0.8982, 0.3292], ["C", "2i", 0.3323, 0.8051, 0.523], ["C", "2i", 0.3535, 0.2803, 0.5908], ["C", "2i", 0.4506, 0.2772, 0.49], ["C", "2i", 0.4745, 0.1914, 0.6817], ["O", "2i", 0.0021, 0.9078, 0.7442], ["O", "2i", 0.1332, 0.443, 0.4055], ["O", "2i", 0.2492, 0.9974, 0.1403], ["O", "2i", 0.2993, 0.9094, 0.9102], ["O", "2i", 0.3936, 0.3427, 0.3046], ["N", "2i", 0.0616, 0.5345, 0.8413], ["N", "2i", 0.0794, 0.266, 0.9299], ["N", "2i", 0.3168, 0.3608, 0.3934], ["H", "2i", -0.004, 0.648, 0.7972], ["H", "2i", 0.0449, 0.9576, 0.4354], ["H", "2i", 0.2431, 0.6276, 0.1524], ["H", "2i", 0.1863, 0.3497, 0.5968], ["H", "2i", 0.212, 0.9012, 0.8414], ["H", "2i", 0.2603, 0.8024, 0.6026], ["H", "2i", 0.4195, 0.6079, 0.871], ["H", "2i", 0.4467, 0.2692, 0.9822], ["H", "2i", 0.4527, 0.9623, 0.8915], ["H", "2i", 0.4012, 0.1919, 0.7608]], "relaxed_in": "r²SCAN+rVV10", "before_relaxation": {"source": "a measured one from the Crystallography Open Database", "space_group": "P-1", "cell": {"a": 5.674, "b": 8.108, "c": 12.84, "alpha": 76.73, "beta": 88.14, "gamma": 86.33}, "sites": [["Mn", "1a", 0, 0, 0], ["C", "2i", 0.0458, 0.6168, 0.1365], ["C", "2i", 0.1657, 0.9931, 0.2312], ["C", "2i", 0.2214, 0.9029, 0.4275], ["C", "2i", 0.2654, 0.5066, 0.8891], ["C", "2i", 0.2797, 0.3441, 0.9435], ["C", "2i", 0.3049, 0.8952, 0.3264], ["C", "2i", 0.342, 0.8205, 0.5184], ["C", "2i", 0.3657, 0.2845, 0.5935], ["C", "2i", 0.4527, 0.2707, 0.4946], ["C", "2i", 0.4902, 0.2013, 0.6835], ["O", "2i", 0.0121, 0.9184, 0.7511], ["O", "2i", 0.1382, 0.4342, 0.4097], ["O", "2i", 0.2376, 0.9782, 0.1388], ["O", "2i", 0.3049, 0.911, 0.9107], ["O", "2i", 0.3907, 0.335, 0.3116], ["N", "2i", 0.0577, 0.5297, 0.8387], ["N", "2i", 0.0827, 0.2656, 0.9282], ["N", "2i", 0.3175, 0.3534, 0.3986], ["H", "2i", 0.002, 0.6225, 0.7979], ["H", "2i", 0.0807, 0.965, 0.4346], ["H", "2i", 0.1918, 0.6339, 0.1619], ["H", "2i", 0.2262, 0.3484, 0.6001], ["H", "2i", 0.24, 0.909, 0.852], ["H", "2i", 0.2851, 0.8269, 0.5862], ["H", "2i", 0.3765, 0.587, 0.8866], ["H", "2i", 0.406, 0.2924, 0.9857], ["H", "2i", 0.428, 0.962, 0.8999], ["H", "2i", 0.435, 0.2106, 0.751]]}}, "measured": ["Measured at 295 K: a = 5.674 Å, b = 8.108 Å, c = 12.840 Å, α = 76.73°, β = 88.14° and γ = 86.33° (Acta Crystallographica E, 2004; COD 2204323). The relaxed volume is 6.7% smaller. In the measured cell, the relaxed fractional coordinates put every atom but H within 0.18 Å of its measured place, and every H within 0.34 Å. A measured place of H is often rough, above all where it was found with X-rays, which hardly see H and put it too near the atom that it is bonded to."], "notes_on_the_results": {"notes": ["DFT reaches this structure both by itself and after a learned potential has taken the relaxation's first steps. No distortion of lower symmetry was looked for, except any that an order of spins or orbitals brings, so the crystal may be unstable against one.", "Another state ties with parallel spins, which are shown by convention.", "The lowest orders that were compared lie within 1 meV per magnetic atom of each other, so in this method the crystal would order only below about 10 K, if at all, unless other pairs of spins couple more strongly.", "Its volume ends 7% smaller than in the measured structure from which it began. The calculation leaves out thermal and zero-point expansion.", "The strongest bonds, judged by their lengths, form separate MnC₂₀O₁₀N₆H₂₀ groups, and the shortest contact between those is O–H at 1.76 Å. Between atoms other than H it is O–O at 2.72 Å.", "The magnetic order is undecided, since the lowest states are too close to rank with confidence.", "The band gap is direct, at the zone-boundary point k = (0.5, 0.5, 0.5). Both edges of the gap belong to the majority spin. The valence bands are as high at the zone-boundary point k = (0.5, 0, 0), to within 0.01 eV. Here k is in the reciprocal axes of the conventional cell."]}, "run_times": {"relaxation_and_ground_state": ["The learned potential PET-OMat, first guess at the structure, which DFT may not use (57 atoms): 23 s on 4 vCPUs (Intel Xeon).", "r²SCAN+rVV10 single point, 24 runs (spin-polarised): from 9 s (57 atoms, 24 k-points, light settings) to 79 s (57 atoms, 96 k-points) on 16 vCPUs, summing to 9.3 min.", "r²SCAN+rVV10 relaxation, 11 runs (spin-polarised): from 15 s (57 atoms, 36 k-points, 2 steps) to 2.7 min (114 atoms, 18 k-points, 18 steps) on 16 vCPUs, summing to 12 min.", "r²SCAN+rVV10 single point with band energies, 2 runs (57 atoms, 80 k-points, spin-polarised): 43 s (bands at 37 k-points) and 58 s (bands at 156 k-points) on 16 vCPUs (AMD EPYC).", "Together these used 6.2 vCPU-hours."]}}